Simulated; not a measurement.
{"formula": "TaRuPtCu", "space_group": "F-43m", "property": "optical response and colour of a metal", "method": {"name": "r²SCAN", "program": "dft", "known_error": "In our tests on 21 metals, its reflectance near 633 nm missed the measured one by 4 percentage points in the median, but by 19 to 28 in copper, TiN and AuAl₂, and in an earlier test by 38 in VN."}, "notes": ["The spectrum is that of independent particles, without local fields or spin–orbit coupling. The free electrons' damping isn't calculated, but taken as 0.1 eV. The transitions between bands are smeared by 0.1 eV, and their lifetimes, which would smooth peaks and dips, are left out.", "A reflectance is a flat surface's at normal incidence, and the colour is that of its mirror reflection in daylight. They and ε are means over polarisations. The film is free-standing and has that mean ε, and the sunlight is AM1.5G. The sphere is far smaller than the wavelength, and a value for a range is a mean over photon energy. The dip is the lowest clear local minimum from 390 to 750 nm, and its place is only rough.", "r²SCAN puts the filled d bands of Cu too high, so any transitions from them begin too low, in a true metal by some tenths of an eV.", "The lowest plasmon is taken as the first energy at which ε₁ rises through zero with an ε₂ under 2, or under 5 if that zero is sharp. The strongest peak of energy loss can lie far higher. Over 8 eV ε₁ often grazes zero, so the plasmon can be many eV wide, and another zero could have counted. Its energy hasn't been tested against measurement."], "values": {"unscreened_plasma_energy_of_free_electrons_eV": 2.77, "lowest_plasmon_eV": 15.18, "interband_onset_eV": null, "reflectance_percent": {"450 nm": 57, "550 nm": 49, "633 nm": 51, "650 nm": 51}, "permittivity_at_633_nm": {"ε1": 6.7, "ε2": 21}, "dip_in_reflectance": {"wavelength_nm": 570, "reflectance_percent": 48}, "interband_ε2": {"0.5 eV": 49, "0.75 eV": 43, "1 eV": 42, "1.25 eV": 39, "1.5 eV": 41, "2 eV": 21, "3 eV": 22, "5 eV": 8.7}, "colour_CIELAB": {"L*": 76, "a*": 1, "b*": -6, "C*": 6}, "sunlight_absorbed_by_an_opaque_piece_percent": 43, "daylight_through_a_10_nm_film_percent": 20, "absorption_of_a_small_sphere_in_water_um2_per_um3": {"400 to 700 nm": 9.2, "700 to 1350 nm": 3.5}, "mean_interband_ε2_from_800_to_2500_nm": 42}, "structure": {"cell": {"a": 6.152}, "sites": [["Ta", "4a", 0, 0, 0], ["Ru", "4c", 0.25, 0.25, 0.25], ["Pt", "4d", 0.75, 0.75, 0.75], ["Cu", "4b", 0.5, 0.5, 0.5]], "relaxed_in": "r²SCAN", "starting_structure": "a calculated one from the Alexandria database"}, "ground_state": {"method": "r²SCAN", "program": "dft", "energy_above_hull_meV_per_atom": 72, "magnetic_order": "none"}, "notes_on_the_results": {"notes": ["The mean ε₁ first rises through zero at 0.32 eV, but with an ε₂ of 76 that is too damped to count as a plasmon. The lowest zero that is sharp, or has little loss, is the plasmon at 15.18 eV.", "Up to 8 eV, the mean ε₂ of the transitions between bands has a local peak of 30 at 2.6 eV. It is already over 1 at 0.3 eV, the lowest energy that is looked at, so no onset is given. A clear window, in which it stays under 1 just above the plasmon, is looked for only where the plasmon lies under 5 eV.", "Between 0.5 and 5 eV, a small sphere of it in water absorbs with its most prominent peak at 3.52 eV, where its cross-section for each volume is 17 μm² per μm³ and ε is 1.8 + 21i. By 5 eV that cross-section has risen further, to 60. The sphere's plasmon needs ε₁ near −3.5 and a small ε₂."]}, "run_times": {"this_property": ["r²SCAN single point with independent-particle optics (4 atoms, 1,024 k-points, 68 bands, k·p interpolation between the k-points): 31 s on 4 vCPUs (Intel Xeon)."]}}